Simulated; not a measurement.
{"formula": "Mg2AuInSe4", "space_group": "I-42m", "property": "Raman spectrum", "method": {"name": "harmonic modes at Γ, from force constants by displacements in r²SCAN+rVV10, and Born charges and Raman tensors by perturbation theory in r²SCAN, with Placzek's formula for a powder's areas at 532 nm and 300 K, off resonance", "program": "The DFT code, with our own scripts for the modes, their symmetries and their areas", "known_error": "In our tests on 40 insulators, half of 110 measured Raman lines were met within 1.4%, and nine in ten within 7%; the line of largest area was the one that is measured strongest in 8 of 10 crystals (whose spectra we took from memory), and no efficiency was set against a measured one."}, "notes": ["Strongest means of largest area. Widths aren't calculated, and a narrow line may stand taller.", "A mode whose frequency is imaginary or zero has no Raman strength.", "Only a few kinds of bond are examined in naming a mode's motion, so it may also stretch others.", "A negative frequency is an imaginary one.", "Stability away from Γ wasn't calculated.", "The values leave out spin–orbit coupling."], "caution": "Some of these results are doubtful; see the notes after them.", "values": {"lines_allowed_by_symmetry": 14, "strongest_line_cm-1": 165, "strongest_line_percent_of_area": 30, "strongest_line_efficiency_1e-9_per_cm_per_sr": 2600, "total_efficiency_1e-9_per_cm_per_sr": 8800, "lines": [{"frequency_cm-1": -13, "symmetry": "E", "area_percent_of_strongest": null, "kinetic_energy_and_motion": "Au 53%, Se 35%"}, {"frequency_cm-1": 15, "symmetry": "B2", "area_percent_of_strongest": null, "kinetic_energy_and_motion": "Au 59%, In 22%, Se 17%"}, {"frequency_cm-1": 78, "symmetry": "E", "area_percent_of_strongest": 38, "kinetic_energy_and_motion": "Se 47%, In 39%"}, {"frequency_cm-1": 91, "symmetry": "B1", "area_percent_of_strongest": 4, "kinetic_energy_and_motion": "Se 69%, Mg 31%"}, {"frequency_cm-1": 125, "symmetry": "B2", "area_percent_of_strongest": 64, "kinetic_energy_and_motion": "Se 64%, In 24%"}, {"frequency_cm-1": 134, "symmetry": "E", "area_percent_of_strongest": 18, "kinetic_energy_and_motion": "Se 79%"}, {"frequency_cm-1": 165, "symmetry": "A1", "area_percent_of_strongest": 100, "kinetic_energy_and_motion": "Se 100%"}, {"frequency_cm-1": 186, "symmetry": "A1", "area_percent_of_strongest": 94, "kinetic_energy_and_motion": "Se 100%; stretches In–Se"}, {"frequency_cm-1": 205, "symmetry": "E", "area_percent_of_strongest": 7, "kinetic_energy_and_motion": "Se 56%, In 42%; stretches In–Se"}, {"frequency_cm-1": 215, "symmetry": "B2", "area_percent_of_strongest": 6, "kinetic_energy_and_motion": "Se 63%, In 36%; stretches In–Se"}, {"frequency_cm-1": 269, "symmetry": "B1", "area_percent_of_strongest": "<1", "kinetic_energy_and_motion": "Mg 69%, Se 31%; stretches Mg–Se"}, {"frequency_cm-1": 281, "symmetry": "B2", "area_percent_of_strongest": "<1", "kinetic_energy_and_motion": "Mg 90%; stretches Mg–Se"}, {"frequency_cm-1": 283, "symmetry": "E", "area_percent_of_strongest": 1, "kinetic_energy_and_motion": "Mg 84%, Se 16%; stretches Mg–Se"}, {"frequency_cm-1": 287, "symmetry": "E", "area_percent_of_strongest": "<1", "kinetic_energy_and_motion": "Mg 79%, Se 21%; stretches Mg–Se"}], "optical_modes_by_where_symmetry_allows_them": {"Raman": "2A1 + 2B1", "Raman and infrared": "4B2 + 6E", "neither Raman nor infrared": "A2"}, "mean_electronic_permittivity": 6.63}, "structure": {"cell": {"a": 6.027, "c": 11.69}, "sites": [["Mg", "4d", 0, 0.5, 0.25], ["Au", "2a", 0, 0, 0], ["In", "2b", 0, 0, 0.5], ["Se", "8i", 0.2478, 0.2478, 0.3719]], "relaxed_in": "r²SCAN+rVV10", "starting_structure": "a calculated one from the Alexandria database"}, "ground_state": {"method": "r²SCAN+rVV10", "program": "dft", "energy_above_hull_meV_per_atom": 84, "magnetic_order": "none"}, "notes_on_the_results": {"notes": ["Its lines under 50 cm⁻¹ aren't counted among the strongest, in the shares or in the efficiencies. They lie close to the laser's own line, and their areas go nearly as the inverse square of an unsure frequency. As calculated, and in percent of the strongest line above 50 cm⁻¹, the area is 467 at 15 cm⁻¹.", "The line at 186 cm⁻¹ is 94% as strong as the strongest, so a small error could make them change places.", "In the vibration at 165 cm⁻¹, with the largest move of an atom taken as 0.1 Å, the first-order changes of length include +0.04 Å for Mg–Se (2.56 Å long), +0.02 Å for In–Se (2.59 Å long) and −0.10 Å for Au–Se (2.62 Å long).", "With a least direct gap of only 1.09 eV in r²SCAN+rVV10, the Raman strengths are rough, and in our test a gap of 1.2 eV gave ZnO the wrong strongest line. They grow fast as a gap narrows, so any error in the gap shows in them, and a laser of 2.33 eV that is near the real gap, or above it, gives other strengths, by resonance.", "The lowest frequency is too near zero to tell whether the crystal would distort, since for such a vibration a real one under 20 cm⁻¹ can't be told from an imaginary one.", "Polar modes are given at their transverse frequencies, with only the Raman area that is scattered within about 15 cm⁻¹ of those. Their longitudinal and oblique waves scatter at other frequencies, up to 316 cm⁻¹, and are left out of the lines, the total and the shares.", "The remaining notes are on the crystal's structure and ground state.", "At its size, the gap in r²SCAN+rVV10 is typically 20 to 40% too narrow, by our tests, and can be under half the real one."]}, "run_times": {"this_property": ["r²SCAN+rVV10 finite-difference Γ-point phonons with their ground state, 2 runs (8 atoms): 62 s (5×5×5 k-mesh) and 2.2 min (432 k-points) on 16 vCPUs.", "r²SCAN DFPT permittivity and Born charges with their ground state (8 atoms, 5×5×5 k-mesh, 8×8×8 k-mesh for the density and further k-points of its own for the field's response): 1.9 min on 16 vCPUs (Intel Xeon).", "r²SCAN DFPT Raman tensors and χ⁽²⁾ with their ground state (8 atoms, 4×4×4 k-mesh, 8×8×8 k-mesh for the density and further k-points of its own for the field's response): 3.7 min on 16 vCPUs (AMD EPYC).", "Together these used 2.4 vCPU-hours."]}}